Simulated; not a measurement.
{"formula": "Cu3SbS4", "space_group": "I-42m", "property": "plasma frequency and Fermi velocity", "method": {"name": "r²SCAN", "program": "The DFT code and BoltzTraP2 26.3.1", "known_error": "In our tests on 28 metals, its plasma frequencies missed the measured ones by 13% in the median and were mostly too high, most of all in the magnets Fe and FeSn, at 1.7 and 2.6 times the measured."}, "notes": ["BoltzTraP2 interpolated the bands from 301 irreducible k-points. The sums over the Fermi surface are at 300 K, without spin–orbit coupling. The plasma frequency is Drude's, unscreened. All electrons are taken to have one mean free path λ, which isn't calculated. Correlations that make electrons heavier are left out.", "The remaining notes are on the crystal's structure and ground state.", "r²SCAN puts Cu's and Ag's filled d levels too high, so such a compound's gap is typically 0.6 to 1.1 eV too narrow, and can close."], "caution": "Some of these results are doubtful; see the notes after them.", "values": {"plasma_frequency_eV": 1.0, "rms_fermi_velocity_1e5_m_per_s": 2.42, "resistivity_times_mean_free_path_1e-16_ohm_m2": 124, "lowest_plasma_frequency_eV": 0.89, "highest_plasma_frequency_eV": 1.06, "resistivity_times_mean_free_path_along_best_axis_1e-16_ohm_m2": 116, "resistivity_times_mean_free_path_along_worst_axis_1e-16_ohm_m2": 143}, "structure": {"cell": {"a": 5.371, "c": 10.741}, "sites": [["Cu", "2a", 0, 0, 0], ["Cu", "4d", 0, 0.5, 0.25], ["Sb", "2b", 0, 0, 0.5], ["S", "8i", 0.238, 0.238, 0.1317]], "relaxed_in": "r²SCAN", "starting_structure": "a measured one from the Crystallography Open Database"}, "measured": ["The measured optical gap is about 0.9 eV, at room temperature, by diffuse reflectance, on a polycrystal, taken here to be of the form with space group I-42m (Goto et al., arXiv:1502.04762, 2015).", "A measured optical gap includes the effect of vibrations, which usually narrow it, by as much as 1 eV in the widest gaps. The exciton's binding lowers it too, and only some calculations include that. It can lie above a calculated one where the gap is indirect or forbidden, or where it is read from a Tauc plot, which depends on the kind of transition that is assumed."], "ground_state": {"method": "r²SCAN", "program": "dft", "energy_above_hull_meV_per_atom": 15, "magnetic_order": "none"}, "notes_on_the_results": {"notes": ["A gap has been measured in this crystal, though the bands that are used here have none. So it may really be no metal, and the results hold only for the calculated state.", "The plasma frequency is 1.06 eV in the ab plane and 0.89 along c, with a root mean square of 1.00.", "The resistivity times λ is 116 × 10⁻¹⁶ Ω m² in the ab plane and 143 along c, with a harmonic mean of 124.", "In this method it has few carriers, whose number rests on a slight overlap of the bands, so these figures are only rough."]}, "run_times": {"this_property": ["r²SCAN single point with band energies, 2 runs (8 atoms, 288 k-points): 11 s (bands at 50 k-points) and 21 s (bands at 153 k-points) on 4 vCPUs (AMD EPYC).", "r²SCAN single point with band energies, 3 runs (8 atoms, 288 k-points): from 12 s (bands at 320 k-points) to 21 s (bands at 301 k-points) on 16 vCPUs, summing to 45 s.", "BoltzTraP2, band interpolation and Boltzmann transport, 3 runs (8 atoms, 4 bands): from 3 s (50 irreducible k-points) to 3 s (301 irreducible k-points) on 4 vCPUs (AMD EPYC), summing to 9 s.", "Together these used 15 vCPU-minutes."]}}